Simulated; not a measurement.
{"material": "amorphous Hf₀.₈Pr₀.₂O₁.₉ on GaN", "family": "amorphous insulators on GaN and silicon carbide", "design": {"channel": "GaN", "host": "Hf", "guest": "Pr", "share": 0.2, "nitrogen": 0}, "what": "one periodic stack of amorphous Hf₀.₈Pr₀.₂O₁.₉ and GaN(0001), with two interfaces", "formula": "Ga120Hf32Pr8H18N120O85", "method": "Quenched from the melt with the learned potential PET-MAD, and partly relaxed in r²SCAN (our DFT code) with the channel's inner planes held. The barriers use this stack's line-up, HSE06 edges for the channel, and dielectric-dependent PBE0 edges for the vibrating glass. The channel is two mirrored halves, whose backs are capped with hydrogen and face each other across a gap.", "check_against_measurements": {"summary": "Barriers for holes were compared with 18 photoemission values from three groups, mostly of simple oxides on GaN. A change of insulator within one group's values was 0.63 eV off, against 1.03 eV for predicting no change, but among the metal oxides alone it was hardly better than predicting no change. Barriers for electrons failed the same check (1.6 eV off, no better than no change), and oxynitrides, the interface's own dipole and the other properties are unchecked.", "properties": {"barrier for holes": {"bar": "missed, with an error in a change of 0.63 eV, where 0.5 was allowed and predicting no change gives 1.03", "least_change_taken_as_resolved": "0.65 eV"}}, "failed": {"barrier for electrons": "an error in a change of 1.63 eV, against a bar of 0.50 and 1.60 for predicting no change"}}, "known_limit": "Against 12 measured cases on GaN and SiC, ten of this method's conduction edges were within about 0.8 eV, as often high as low. MgO's was about 3 eV too low, and that of an oxide of Al and Ti 1.5 eV too high. So a change in the barrier for electrons between insulators was no better than predicting none. Where our DFT code holds a lanthanide's 4f shell in the core, it uses pslibrary's PAW files with an added f projector. That projector was set by agreement with VASP, so a repeat in VASP isn't wholly independent.", "caveats": ["The learned potential treated Pr as La. DFT has Pr with its 4f shell in the core, so the edges leave out any 4f levels.", "By our own rule, a cell is partly crystallised if its cations' strongest Bragg peak is over half a perfect crystal's. Glassy ones have 0.15 to 0.4 of it, and some lie between.", "The hybrid's gaps of these glasses can miss those of real films by about 2 eV either way. Silica's is 9.9 eV against a measured 8.9 (Afanas'ev and Stesmans, 2000), and MgO's barriers on GaN are 2.3 eV for holes and 0.1 for electrons, against a measured 1.2 and 2.8 (Supardan and colleagues, 2019)."], "against_photoemission": "This very pair wasn't compared. In the check's HfO₂ on GaN, the barrier for holes is 0.31 eV above the median of 2 series of measurements (whose values span 1.3 eV). This design may miss by another amount.", "quench_ps": 13.8, "partly_crystallised": false, "strongest_bragg_peak_of_the_cations": 0.285, "barriers_ev": {"electrons": 1.9, "holes": 1.046}, "r2scan_gap_at_one_k_point_ev": 2.358, "largest_force_left_ev_angstrom": 0.1, "structure_from_learned_potential": {"lattice_angstrom": [[9.567, 5.524, 0.0], [-9.567, 5.524, 0.0], [0.0, 0.0, 46.961]], "sites_fractional": [["Ga", 0.9992, 0.4966, 0.5967], ["Ga", 0.1665, 0.826, 0.5993], ["Ga", 0.9994, 0.9939, 0.5889], ["Ga", 0.1598, 0.3245, 0.5947], ["Ga", 0.3315, 0.6595, 0.5956], ["Ga", 0.3233, 0.1545, 0.596], ["Ga", 0.4964, 0.4911, 0.5979], ["Ga", 0.6613, 0.8258, 0.6005], ["Ga", 0.4974, 0.9925, 0.598], ["Ga", 0.6671, 0.3275, 0.5974], ["Ga", 0.8272, 0.6571, 0.6011], ["Ga", 0.8313, 0.1602, 0.5983], ["N", 0.1651, 0.6619, 0.5832], ["N", 0.3309, 0.99, 0.5836], ["N", 0.1632, 0.1605, 0.5807], ["N", 0.3308, 0.4917, 0.5833], ["N", 0.5001, 0.8285, 0.5838], ["N", 0.4961, 0.3238, 0.5845], ["N", 0.6644, 0.6621, 0.5854], ["N", 0.83, 0.9929, 0.5846], ["N", 0.6643, 0.1577, 0.5841], ["N", 0.831, 0.4977, 0.5839], ["N", 0.9971, 0.824, 0.5856], ["N", 0.9931, 0.3262, 0.5829], ["Ga", 0.1665, 0.6661, 0.5421], ["Ga", 0.3334, 0.9982, 0.5423], ["Ga", 0.1681, 0.1676, 0.54], ["Ga", 0.3339, 0.4995, 0.5419], ["Ga", 0.5005, 0.8333, 0.5424], ["Ga", 0.5001, 0.3325, 0.5426], ["Ga", 0.6668, 0.6665, 0.5433], ["Ga", 0.8305, 0.9993, 0.5418], ["Ga", 0.6661, 0.1655, 0.5425], ["Ga", 0.8329, 0.5, 0.5426], ["Ga", 0.9997, 0.829, 0.542], ["Ga", 0.9986, 0.3326, 0.5419], ["N", 0.0, 0.5, 0.5285], ["N", 0.1667, 0.8333, 0.5285], ["N", 0.0, 0.0, 0.5285], ["N", 0.1667, 0.3333, 0.5285], ["N", 0.3333, 0.6667, 0.5285], ["N", 0.3333, 0.1667, 0.5285], ["N", 0.5, 0.5, 0.5285], ["N", 0.6667, 0.8333, 0.5285], ["N", 0.5, 0.0, 0.5285], ["N", 0.6667, 0.3333, 0.5285], ["N", 0.8333, 0.6667, 0.5285], ["N", 0.8333, 0.1667, 0.5285], ["Ga", 0.0, 0.5, 0.4869], ["Ga", 0.1667, 0.8333, 0.4869], ["Ga", 0.0, 0.0, 0.4869], ["Ga", 0.1667, 0.3333, 0.4869], ["Ga", 0.3333, 0.6667, 0.4869], ["Ga", 0.3333, 0.1667, 0.4869], ["Ga", 0.5, 0.5, 0.4869], ["Ga", 0.6667, 0.8333, 0.4869], ["Ga", 0.5, 0.0, 0.4869], ["Ga", 0.6667, 0.3333, 0.4869], ["Ga", 0.8333, 0.6667, 0.4869], ["Ga", 0.8333, 0.1667, 0.4869], ["N", 0.1667, 0.6667, 0.4732], ["N", 0.3333, 1.0, 0.4732], ["N", 0.1667, 0.1667, 0.4732], ["N", 0.3333, 0.5, 0.4732], ["N", 0.5, 0.8333, 0.4732], ["N", 0.5, 0.3333, 0.4732], ["N", 0.6667, 0.6667, 0.4732], ["N", 0.8333, 1.0, 0.4732], ["N", 0.6667, 0.1667, 0.4732], ["N", 0.8333, 0.5, 0.4732], ["N", 0.0, 0.8333, 0.4732], ["N", 1.0, 0.3333, 0.4732], ["Ga", 0.1667, 0.6667, 0.4316], ["Ga", 0.3333, 1.0, 0.4316], ["Ga", 0.1667, 0.1667, 0.4316], ["Ga", 0.3333, 0.5, 0.4316], ["Ga", 0.5, 0.8333, 0.4316], ["Ga", 0.5, 0.3333, 0.4316], ["Ga", 0.6667, 0.6667, 0.4316], ["Ga", 0.8333, 1.0, 0.4316], ["Ga", 0.6667, 0.1667, 0.4316], ["Ga", 0.8333, 0.5, 0.4316], ["Ga", 0.0, 0.8333, 0.4316], ["Ga", 1.0, 0.3333, 0.4316], ["N", 0.0, 0.5, 0.4179], ["N", 0.1667, 0.8333, 0.4179], ["N", 0.0, 0.0, 0.4179], ["N", 0.1667, 0.3333, 0.4179], ["N", 0.3333, 0.6667, 0.4179], ["N", 0.3333, 0.1667, 0.4179], ["N", 0.5, 0.5, 0.4179], ["N", 0.6667, 0.8333, 0.4179], ["N", 0.5, 0.0, 0.4179], ["N", 0.6667, 0.3333, 0.4179], ["N", 0.8333, 0.6667, 0.4179], ["N", 0.8333, 0.1667, 0.4179], ["Ga", 0.0, 0.5, 0.3762], ["Ga", 0.1667, 0.8333, 0.3762], ["Ga", 0.0, 0.0, 0.3762], ["Ga", 0.1667, 0.3333, 0.3762], ["Ga", 0.3333, 0.6667, 0.3762], ["Ga", 0.3333, 0.1667, 0.3762], ["Ga", 0.5, 0.5, 0.3762], ["Ga", 0.6667, 0.8333, 0.3762], ["Ga", 0.5, 0.0, 0.3762], ["Ga", 0.6667, 0.3333, 0.3762], ["Ga", 0.8333, 0.6667, 0.3762], ["Ga", 0.8333, 0.1667, 0.3762], ["N", 0.1667, 0.6667, 0.3626], ["N", 0.3333, 1.0, 0.3626], ["N", 0.1667, 0.1667, 0.3626], ["N", 0.3333, 0.5, 0.3626], ["N", 0.5, 0.8333, 0.3626], ["N", 0.5, 0.3333, 0.3626], ["N", 0.6667, 0.6667, 0.3626], ["N", 0.8333, 1.0, 0.3626], ["N", 0.6667, 0.1667, 0.3626], ["N", 0.8333, 0.5, 0.3626], ["N", 0.0, 0.8333, 0.3626], ["N", 1.0, 0.3333, 0.3626], ["H", 0.3333, 1.0, 0.3409], ["H", 0.1667, 0.1667, 0.3409], ["H", 0.3333, 0.5, 0.3409], ["H", 0.5, 0.8333, 0.3409], ["H", 0.6667, 0.6667, 0.3409], ["H", 0.6667, 0.1667, 0.3409], ["H", 0.8333, 0.5, 0.3409], ["H", 0.0, 0.8333, 0.3409], ["H", 1.0, 0.3333, 0.3409], ["Ga", 0.995, 0.5042, 0.9986], ["Ga", 0.1662, 0.8348, 0.0008], ["Ga", 0.9998, 0.0002, 0.9997], ["Ga", 0.1642, 0.3353, 0.9998], ["Ga", 0.3319, 0.6683, 0.0014], ["Ga", 0.329, 0.1667, 0.0003], ["Ga", 0.4998, 0.5003, 0.0007], ["Ga", 0.6633, 0.8338, 0.0007], ["Ga", 0.4969, 0.0044, 0.0012], ["Ga", 0.6648, 0.3345, 0.0015], ["Ga", 0.8318, 0.6688, 0.0013], ["Ga", 0.8331, 0.1683, 0.9995], ["N", 0.1627, 0.666, 0.0133], ["N", 0.3307, 0.0017, 0.0145], ["N", 0.1649, 0.1708, 0.0134], ["N", 0.3308, 0.5004, 0.0139], ["N", 0.4961, 0.8362, 0.0141], ["N", 0.4965, 0.332, 0.014], ["N", 0.6638, 0.6685, 0.014], ["N", 0.8337, 0.0023, 0.0131], ["N", 0.668, 0.1681, 0.0139], ["N", 0.8311, 0.4999, 0.0145], ["N", 0.0001, 0.8346, 0.0142], ["N", 0.9976, 0.3367, 0.0123], ["Ga", 0.1657, 0.6663, 0.0552], ["Ga", 0.3331, 0.0003, 0.0557], ["Ga", 0.1666, 0.1673, 0.0551], ["Ga", 0.333, 0.4997, 0.0554], ["Ga", 0.4996, 0.8338, 0.0555], ["Ga", 0.4994, 0.333, 0.0554], ["Ga", 0.6663, 0.6669, 0.0554], ["Ga", 0.8339, 0.0006, 0.0549], ["Ga", 0.6674, 0.167, 0.0555], ["Ga", 0.8336, 0.5, 0.0556], ["Ga", 0.0002, 0.8336, 0.0554], ["Ga", 0.9998, 0.3341, 0.0547], ["N", 0.0, 0.5, 0.0689], ["N", 0.1667, 0.8333, 0.0689], ["N", 0.0, 0.0, 0.0689], ["N", 0.1667, 0.3333, 0.0689], ["N", 0.3333, 0.6667, 0.0689], ["N", 0.3333, 0.1667, 0.0689], ["N", 0.5, 0.5, 0.0689], ["N", 0.6667, 0.8333, 0.0689], ["N", 0.5, 0.0, 0.0689], ["N", 0.6667, 0.3333, 0.0689], ["N", 0.8333, 0.6667, 0.0689], ["N", 0.8333, 0.1667, 0.0689], ["Ga", 0.0, 0.5, 0.1106], ["Ga", 0.1667, 0.8333, 0.1106], ["Ga", 0.0, 0.0, 0.1106], ["Ga", 0.1667, 0.3333, 0.1106], ["Ga", 0.3333, 0.6667, 0.1106], ["Ga", 0.3333, 0.1667, 0.1106], ["Ga", 0.5, 0.5, 0.1106], ["Ga", 0.6667, 0.8333, 0.1106], ["Ga", 0.5, 0.0, 0.1106], ["Ga", 0.6667, 0.3333, 0.1106], ["Ga", 0.8333, 0.6667, 0.1106], ["Ga", 0.8333, 0.1667, 0.1106], ["N", 0.1667, 0.6667, 0.1242], ["N", 0.3333, 1.0, 0.1242], ["N", 0.1667, 0.1667, 0.1242], ["N", 0.3333, 0.5, 0.1242], ["N", 0.5, 0.8333, 0.1242], ["N", 0.5, 0.3333, 0.1242], ["N", 0.6667, 0.6667, 0.1242], ["N", 0.8333, 1.0, 0.1242], ["N", 0.6667, 0.1667, 0.1242], ["N", 0.8333, 0.5, 0.1242], ["N", 0.0, 0.8333, 0.1242], ["N", 1.0, 0.3333, 0.1242], ["Ga", 0.1667, 0.6667, 0.1659], ["Ga", 0.3333, 1.0, 0.1659], ["Ga", 0.1667, 0.1667, 0.1659], ["Ga", 0.3333, 0.5, 0.1659], ["Ga", 0.5, 0.8333, 0.1659], ["Ga", 0.5, 0.3333, 0.1659], ["Ga", 0.6667, 0.6667, 0.1659], ["Ga", 0.8333, 1.0, 0.1659], ["Ga", 0.6667, 0.1667, 0.1659], ["Ga", 0.8333, 0.5, 0.1659], ["Ga", 0.0, 0.8333, 0.1659], ["Ga", 1.0, 0.3333, 0.1659], ["N", 0.0, 0.5, 0.1795], ["N", 0.1667, 0.8333, 0.1795], ["N", 0.0, 0.0, 0.1795], ["N", 0.1667, 0.3333, 0.1795], ["N", 0.3333, 0.6667, 0.1795], ["N", 0.3333, 0.1667, 0.1795], ["N", 0.5, 0.5, 0.1795], ["N", 0.6667, 0.8333, 0.1795], ["N", 0.5, 0.0, 0.1795], ["N", 0.6667, 0.3333, 0.1795], ["N", 0.8333, 0.6667, 0.1795], ["N", 0.8333, 0.1667, 0.1795], ["Ga", 0.0, 0.5, 0.2212], ["Ga", 0.1667, 0.8333, 0.2212], ["Ga", 0.0, 0.0, 0.2212], ["Ga", 0.1667, 0.3333, 0.2212], ["Ga", 0.3333, 0.6667, 0.2212], ["Ga", 0.3333, 0.1667, 0.2212], ["Ga", 0.5, 0.5, 0.2212], ["Ga", 0.6667, 0.8333, 0.2212], ["Ga", 0.5, 0.0, 0.2212], ["Ga", 0.6667, 0.3333, 0.2212], ["Ga", 0.8333, 0.6667, 0.2212], ["Ga", 0.8333, 0.1667, 0.2212], ["N", 0.1667, 0.6667, 0.2349], ["N", 0.3333, 1.0, 0.2349], ["N", 0.1667, 0.1667, 0.2349], ["N", 0.3333, 0.5, 0.2349], ["N", 0.5, 0.8333, 0.2349], ["N", 0.5, 0.3333, 0.2349], ["N", 0.6667, 0.6667, 0.2349], ["N", 0.8333, 1.0, 0.2349], ["N", 0.6667, 0.1667, 0.2349], ["N", 0.8333, 0.5, 0.2349], ["N", 0.0, 0.8333, 0.2349], ["N", 1.0, 0.3333, 0.2349], ["H", 0.3333, 1.0, 0.2566], ["H", 0.1667, 0.1667, 0.2566], ["H", 0.3333, 0.5, 0.2566], ["H", 0.5, 0.8333, 0.2566], ["H", 0.6667, 0.6667, 0.2566], ["H", 0.6667, 0.1667, 0.2566], ["H", 0.8333, 0.5, 0.2566], ["H", 0.0, 0.8333, 0.2566], ["H", 1.0, 0.3333, 0.2566], ["O", 0.4229, 0.8374, 0.9162], ["Hf", 0.6546, 0.0042, 0.9411], ["Pr", 0.457, 0.0969, 0.7797], ["O", 0.2373, 0.4047, 0.7306], ["Hf", 0.5069, 0.4202, 0.8742], ["O", 0.0134, 0.9655, 0.9049], ["O", 0.3321, 0.6632, 0.7505], ["O", 0.3025, 0.28, 0.8604], ["O", 0.8179, 0.6513, 0.6406], ["O", 0.9935, 0.4819, 0.6351], ["O", 0.1722, 0.5295, 0.9143], ["O", 0.2395, 0.6319, 0.6894], ["O", 0.8185, 0.6388, 0.9059], ["Hf", 0.9612, 0.7802, 0.8822], ["Hf", 0.3356, 0.6644, 0.7981], ["O", 0.1141, 0.9415, 0.8544], ["Hf", 0.8514, 0.3309, 0.6578], ["O", 0.2503, 0.6515, 0.8373], ["Hf", 0.7096, 0.297, 0.878], ["Pr", 0.0272, 0.0133, 0.8106], ["O", 0.2567, 0.4602, 0.7982], ["Hf", 0.1541, 0.9797, 0.9368], ["O", 0.5524, 0.8189, 0.8555], ["O", 0.1926, 0.8422, 0.9611], ["O", 0.1033, 0.6762, 0.7279], ["O", 0.1575, 0.1692, 0.7728], ["O", 0.5986, 0.3719, 0.9107], ["Hf", 0.2308, 0.7262, 0.9311], ["O", 0.7811, 0.9582, 0.8113], ["O", 0.3128, 0.0454, 0.8187], ["Hf", 0.8269, 0.3325, 0.7737], ["Hf", 0.7135, 0.5542, 0.7702], ["Hf", 0.3314, 0.8291, 0.726], ["O", 0.2474, 0.782, 0.7918], ["O", 0.6676, 0.8489, 0.6392], ["O", 0.0284, 0.0003, 0.9619], ["O", 0.4852, 0.9763, 0.6387], ["O", 0.028, 0.3224, 0.6829], ["O", 0.3514, 0.9255, 0.8622], ["Hf", 0.4952, 0.1934, 0.9361], ["Hf", 0.3115, 0.0986, 0.8626], ["Hf", 0.6588, 0.9821, 0.6672], ["O", 0.4723, 0.19, 0.7284], ["O", 0.3862, 0.4742, 0.9009], ["O", 0.3227, 0.1446, 0.9607], ["Hf", 0.0618, 0.7431, 0.7662], ["Pr", 0.2133, 0.44, 0.8656], ["Hf", 0.6705, 0.9394, 0.7712], ["O", 0.9755, 0.1447, 0.8481], ["O", 0.9495, 0.5565, 0.7883], ["O", 0.5237, 0.4909, 0.7567], ["O", 0.4953, 0.938, 0.7542], ["O", 0.4929, 0.5787, 0.6925], ["O", 0.7212, 0.971, 0.9036], ["O", 0.8595, 0.0021, 0.755], ["O", 0.5436, 0.7599, 0.7971], ["Pr", 0.0297, 0.1135, 0.6652], ["Pr", 0.44, 0.1744, 0.663], ["O", 0.4752, 0.4863, 0.9621], ["O", 0.6483, 0.8566, 0.9629], ["Hf", 0.3365, 0.5007, 0.9406], ["O", 0.0286, 0.9508, 0.7041], ["O", 0.8821, 0.7407, 0.7534], ["O", 0.6292, 0.7759, 0.7407], ["O", 0.5139, 0.0424, 0.9618], ["Pr", 0.2872, 0.4564, 0.6632], ["O", 0.8571, 0.3863, 0.9097], ["Hf", 0.6465, 0.5702, 0.6679], ["Pr", 0.2343, 0.1281, 0.7274], ["Hf", 0.6704, 0.2953, 0.7155], ["Hf", 0.0734, 0.4785, 0.7116], ["O", 0.689, 0.113, 0.8607], ["O", 0.0078, 0.3991, 0.7498], ["O", 0.7898, 0.7016, 0.6962], ["O", 0.8326, 0.8468, 0.8609], ["O", 0.3208, 0.0994, 0.9076], ["O", 0.6111, 0.396, 0.6854], ["Hf", 0.8372, 0.5275, 0.8273], ["Pr", 0.0072, 0.7339, 0.6811], ["O", 0.654, 0.3377, 0.9619], ["O", 0.8259, 0.1466, 0.639], ["O", 0.687, 0.382, 0.7953], ["O", 0.827, 0.6521, 0.9635], ["O", 0.5142, 0.5605, 0.8475], ["O", 0.4932, 0.4809, 0.6373], ["Hf", 0.4488, 0.5845, 0.733], ["O", 0.7119, 0.4782, 0.8607], ["O", 0.7499, 0.6455, 0.8101], ["O", 0.6771, 0.1734, 0.6829], ["O", 0.8962, 0.4599, 0.6932], ["O", 0.485, 0.8673, 0.6914], ["O", 0.6804, 0.3119, 0.6358], ["O", 0.5162, 0.2372, 0.8617], ["O", 0.2697, 0.9028, 0.6904], ["Hf", 0.8323, 0.8674, 0.7229], ["O", 0.9794, 0.5041, 0.9581], ["O", 0.7281, 0.1962, 0.7435], ["O", 0.1638, 0.7982, 0.6384], ["O", 0.1393, 0.2868, 0.6323], ["O", 0.1194, 0.7981, 0.9094], ["O", 0.2707, 0.109, 0.6327], ["Hf", 0.8173, 0.1546, 0.8272], ["O", 0.3358, 0.6564, 0.6347], ["Hf", 0.1324, 0.3329, 0.7695], ["Hf", 0.1933, 0.8171, 0.8319], ["Hf", 0.5226, 0.94, 0.8797], ["O", 0.0523, 0.8311, 0.8029], ["O", 0.2408, 0.928, 0.7492], ["Hf", 0.7946, 0.5084, 0.9367], ["O", 0.773, 0.4505, 0.7439], ["O", 0.1566, 0.3534, 0.9588], ["O", 0.9561, 0.2684, 0.7956], ["O", 0.8485, 0.3544, 0.8414], ["O", 0.833, 0.1752, 0.9576], ["O", 0.8045, 0.9821, 0.6918], ["O", 0.3218, 0.6565, 0.9614], ["Hf", 0.6596, 0.7521, 0.8338], ["Hf", 0.9079, 0.0429, 0.8862], ["O", 0.6763, 0.1173, 0.7953], ["Hf", 0.9897, 0.3474, 0.9336], ["Hf", 0.3264, 0.8, 0.6594], ["O", 0.257, 0.2264, 0.6839], ["O", 0.0032, 0.6709, 0.8508], ["O", 0.0145, 0.2416, 0.9015], ["O", 0.5962, 0.1246, 0.9094]]}, "structure_after_r2scan": {"lattice_angstrom": [[9.567, 5.524, 0.0], [-9.567, 5.524, 0.0], [0.0, 0.0, 46.961]], "sites_fractional": [["Ga", 0.0007, 0.4997, 0.5961], ["Ga", 0.1683, 0.8292, 0.5996], ["Ga", 0.0015, 0.9976, 0.5896], ["Ga", 0.1633, 0.3298, 0.5951], ["Ga", 0.3336, 0.6633, 0.5958], ["Ga", 0.3236, 0.1577, 0.5968], ["Ga", 0.4986, 0.4957, 0.5984], ["Ga", 0.6633, 0.83, 0.6006], ["Ga", 0.4996, 0.9968, 0.598], ["Ga", 0.6677, 0.331, 0.5972], ["Ga", 0.8301, 0.6614, 0.6011], ["Ga", 0.8342, 0.1648, 0.5982], ["N", 0.1673, 0.6656, 0.5832], ["N", 0.3324, 0.9938, 0.5839], ["N", 0.1647, 0.1644, 0.581], ["N", 0.3339, 0.4964, 0.5832], ["N", 0.502, 0.8325, 0.5838], ["N", 0.4966, 0.3272, 0.5847], ["N", 0.6668, 0.6659, 0.5855], ["N", 0.832, 0.9966, 0.5846], ["N", 0.6667, 0.1617, 0.5841], ["N", 0.8319, 0.5008, 0.5838], ["N", 0.9995, 0.8277, 0.5855], ["N", 0.9959, 0.3295, 0.5828], ["Ga", 0.1669, 0.6667, 0.5422], ["Ga", 0.3335, 0.9986, 0.5426], ["Ga", 0.1683, 0.1681, 0.5404], ["Ga", 0.3342, 0.5, 0.542], ["Ga", 0.5007, 0.8338, 0.5426], ["Ga", 0.4998, 0.3329, 0.5428], ["Ga", 0.667, 0.667, 0.5435], ["Ga", 0.8307, 0.9996, 0.542], ["Ga", 0.6663, 0.1658, 0.5426], ["Ga", 0.8329, 0.5004, 0.5426], ["Ga", 0.9999, 0.8295, 0.5423], ["Ga", 0.999, 0.3328, 0.5419], ["N", 0.0, 0.5, 0.5285], ["N", 0.1667, 0.8333, 0.5285], ["N", 0.0, 0.0, 0.5285], ["N", 0.1667, 0.3333, 0.5285], ["N", 0.3333, 0.6667, 0.5285], ["N", 0.3333, 0.1667, 0.5285], ["N", 0.5, 0.5, 0.5285], ["N", 0.6667, 0.8333, 0.5285], ["N", 0.5, 0.0, 0.5285], ["N", 0.6667, 0.3333, 0.5285], ["N", 0.8333, 0.6667, 0.5285], ["N", 0.8333, 0.1667, 0.5285], ["Ga", 0.0, 0.5, 0.4869], ["Ga", 0.1667, 0.8333, 0.4869], ["Ga", 0.0, 0.0, 0.4869], ["Ga", 0.1667, 0.3333, 0.4869], ["Ga", 0.3333, 0.6667, 0.4869], ["Ga", 0.3333, 0.1667, 0.4869], ["Ga", 0.5, 0.5, 0.4869], ["Ga", 0.6667, 0.8333, 0.4869], ["Ga", 0.5, 0.0, 0.4869], ["Ga", 0.6667, 0.3333, 0.4869], ["Ga", 0.8333, 0.6667, 0.4869], ["Ga", 0.8333, 0.1667, 0.4869], ["N", 0.1667, 0.6667, 0.4732], ["N", 0.3333, 1.0, 0.4732], ["N", 0.1667, 0.1667, 0.4732], ["N", 0.3333, 0.5, 0.4732], ["N", 0.5, 0.8333, 0.4732], ["N", 0.5, 0.3333, 0.4732], ["N", 0.6667, 0.6667, 0.4732], ["N", 0.8333, 1.0, 0.4732], ["N", 0.6667, 0.1667, 0.4732], ["N", 0.8333, 0.5, 0.4732], ["N", 0.0, 0.8333, 0.4732], ["N", 1.0, 0.3333, 0.4732], ["Ga", 0.1667, 0.6667, 0.4316], ["Ga", 0.3333, 1.0, 0.4316], ["Ga", 0.1667, 0.1667, 0.4316], ["Ga", 0.3333, 0.5, 0.4316], ["Ga", 0.5, 0.8333, 0.4316], ["Ga", 0.5, 0.3333, 0.4316], ["Ga", 0.6667, 0.6667, 0.4316], ["Ga", 0.8333, 1.0, 0.4316], ["Ga", 0.6667, 0.1667, 0.4316], ["Ga", 0.8333, 0.5, 0.4316], ["Ga", 0.0, 0.8333, 0.4316], ["Ga", 1.0, 0.3333, 0.4316], ["N", 0.0, 0.5, 0.4179], ["N", 0.1667, 0.8333, 0.4179], ["N", 0.0, 0.0, 0.4179], ["N", 0.1667, 0.3333, 0.4179], ["N", 0.3333, 0.6667, 0.4179], ["N", 0.3333, 0.1667, 0.4179], ["N", 0.5, 0.5, 0.4179], ["N", 0.6667, 0.8333, 0.4179], ["N", 0.5, 0.0, 0.4179], ["N", 0.6667, 0.3333, 0.4179], ["N", 0.8333, 0.6667, 0.4179], ["N", 0.8333, 0.1667, 0.4179], ["Ga", 0.0, 0.5, 0.3762], ["Ga", 0.1667, 0.8333, 0.3762], ["Ga", 0.0, 0.0, 0.3762], ["Ga", 0.1667, 0.3333, 0.3762], ["Ga", 0.3333, 0.6667, 0.3762], ["Ga", 0.3333, 0.1667, 0.3762], ["Ga", 0.5, 0.5, 0.3762], ["Ga", 0.6667, 0.8333, 0.3762], ["Ga", 0.5, 0.0, 0.3762], ["Ga", 0.6667, 0.3333, 0.3762], ["Ga", 0.8333, 0.6667, 0.3762], ["Ga", 0.8333, 0.1667, 0.3762], ["N", 0.1667, 0.6667, 0.3626], ["N", 0.3333, 1.0, 0.3626], ["N", 0.1667, 0.1667, 0.3626], ["N", 0.3333, 0.5, 0.3626], ["N", 0.5, 0.8333, 0.3626], ["N", 0.5, 0.3333, 0.3626], ["N", 0.6667, 0.6667, 0.3626], ["N", 0.8333, 1.0, 0.3626], ["N", 0.6667, 0.1667, 0.3626], ["N", 0.8333, 0.5, 0.3626], ["N", 0.0, 0.8333, 0.3626], ["N", 1.0, 0.3333, 0.3626], ["H", 0.3333, 1.0, 0.3409], ["H", 0.1667, 0.1667, 0.3409], ["H", 0.3333, 0.5, 0.3409], ["H", 0.5, 0.8333, 0.3409], ["H", 0.6667, 0.6667, 0.3409], ["H", 0.6667, 0.1667, 0.3409], ["H", 0.8333, 0.5, 0.3409], ["H", 0.0, 0.8333, 0.3409], ["H", 1.0, 0.3333, 0.3409], ["Ga", 0.9977, 0.5057, 0.9988], ["Ga", 0.1694, 0.8367, 0.0004], ["Ga", 0.0033, 0.0017, 0.9996], ["Ga", 0.1675, 0.3378, 0.9996], ["Ga", 0.335, 0.6709, 0.0011], ["Ga", 0.3326, 0.1691, 0.0001], ["Ga", 0.5026, 0.5024, 0.0007], ["Ga", 0.6666, 0.8366, 0.0005], ["Ga", 0.5001, 0.0071, 0.0006], ["Ga", 0.6682, 0.337, 0.0013], ["Ga", 0.8344, 0.6707, 0.0013], ["Ga", 0.8362, 0.1704, 0.9991], ["N", 0.1659, 0.668, 0.0132], ["N", 0.3337, 0.0038, 0.0143], ["N", 0.1684, 0.1731, 0.0133], ["N", 0.3336, 0.503, 0.0138], ["N", 0.4991, 0.8389, 0.0139], ["N", 0.4998, 0.3344, 0.014], ["N", 0.6663, 0.6707, 0.014], ["N", 0.8373, 0.0047, 0.013], ["N", 0.6711, 0.1704, 0.0137], ["N", 0.834, 0.502, 0.0146], ["N", 0.0035, 0.8361, 0.0142], ["N", 0.0006, 0.3383, 0.0123], ["Ga", 0.166, 0.6666, 0.055], ["Ga", 0.3334, 0.0005, 0.0554], ["Ga", 0.167, 0.1677, 0.0549], ["Ga", 0.3331, 0.5, 0.0552], ["Ga", 0.4999, 0.8342, 0.0553], ["Ga", 0.4997, 0.3332, 0.0553], ["Ga", 0.6666, 0.6672, 0.0554], ["Ga", 0.8343, 0.001, 0.0548], ["Ga", 0.6676, 0.1672, 0.0552], ["Ga", 0.8338, 0.5002, 0.0555], ["Ga", 0.0007, 0.8338, 0.0553], ["Ga", 1.0, 0.3341, 0.0546], ["N", 0.0, 0.5, 0.0689], ["N", 0.1667, 0.8333, 0.0689], ["N", 0.0, 0.0, 0.0689], ["N", 0.1667, 0.3333, 0.0689], ["N", 0.3333, 0.6667, 0.0689], ["N", 0.3333, 0.1667, 0.0689], ["N", 0.5, 0.5, 0.0689], ["N", 0.6667, 0.8333, 0.0689], ["N", 0.5, 0.0, 0.0689], ["N", 0.6667, 0.3333, 0.0689], ["N", 0.8333, 0.6667, 0.0689], ["N", 0.8333, 0.1667, 0.0689], ["Ga", 0.0, 0.5, 0.1106], ["Ga", 0.1667, 0.8333, 0.1106], ["Ga", 0.0, 0.0, 0.1106], ["Ga", 0.1667, 0.3333, 0.1106], ["Ga", 0.3333, 0.6667, 0.1106], ["Ga", 0.3333, 0.1667, 0.1106], ["Ga", 0.5, 0.5, 0.1106], ["Ga", 0.6667, 0.8333, 0.1106], ["Ga", 0.5, 0.0, 0.1106], ["Ga", 0.6667, 0.3333, 0.1106], ["Ga", 0.8333, 0.6667, 0.1106], ["Ga", 0.8333, 0.1667, 0.1106], ["N", 0.1667, 0.6667, 0.1242], ["N", 0.3333, 1.0, 0.1242], ["N", 0.1667, 0.1667, 0.1242], ["N", 0.3333, 0.5, 0.1242], ["N", 0.5, 0.8333, 0.1242], ["N", 0.5, 0.3333, 0.1242], ["N", 0.6667, 0.6667, 0.1242], ["N", 0.8333, 1.0, 0.1242], ["N", 0.6667, 0.1667, 0.1242], ["N", 0.8333, 0.5, 0.1242], ["N", 0.0, 0.8333, 0.1242], ["N", 1.0, 0.3333, 0.1242], ["Ga", 0.1667, 0.6667, 0.1659], ["Ga", 0.3333, 1.0, 0.1659], ["Ga", 0.1667, 0.1667, 0.1659], ["Ga", 0.3333, 0.5, 0.1659], ["Ga", 0.5, 0.8333, 0.1659], ["Ga", 0.5, 0.3333, 0.1659], ["Ga", 0.6667, 0.6667, 0.1659], ["Ga", 0.8333, 1.0, 0.1659], ["Ga", 0.6667, 0.1667, 0.1659], ["Ga", 0.8333, 0.5, 0.1659], ["Ga", 0.0, 0.8333, 0.1659], ["Ga", 1.0, 0.3333, 0.1659], ["N", 0.0, 0.5, 0.1795], ["N", 0.1667, 0.8333, 0.1795], ["N", 0.0, 0.0, 0.1795], ["N", 0.1667, 0.3333, 0.1795], ["N", 0.3333, 0.6667, 0.1795], ["N", 0.3333, 0.1667, 0.1795], ["N", 0.5, 0.5, 0.1795], ["N", 0.6667, 0.8333, 0.1795], ["N", 0.5, 0.0, 0.1795], ["N", 0.6667, 0.3333, 0.1795], ["N", 0.8333, 0.6667, 0.1795], ["N", 0.8333, 0.1667, 0.1795], ["Ga", 0.0, 0.5, 0.2212], ["Ga", 0.1667, 0.8333, 0.2212], ["Ga", 0.0, 0.0, 0.2212], ["Ga", 0.1667, 0.3333, 0.2212], ["Ga", 0.3333, 0.6667, 0.2212], ["Ga", 0.3333, 0.1667, 0.2212], ["Ga", 0.5, 0.5, 0.2212], ["Ga", 0.6667, 0.8333, 0.2212], ["Ga", 0.5, 0.0, 0.2212], ["Ga", 0.6667, 0.3333, 0.2212], ["Ga", 0.8333, 0.6667, 0.2212], ["Ga", 0.8333, 0.1667, 0.2212], ["N", 0.1667, 0.6667, 0.2349], ["N", 0.3333, 1.0, 0.2349], ["N", 0.1667, 0.1667, 0.2349], ["N", 0.3333, 0.5, 0.2349], ["N", 0.5, 0.8333, 0.2349], ["N", 0.5, 0.3333, 0.2349], ["N", 0.6667, 0.6667, 0.2349], ["N", 0.8333, 1.0, 0.2349], ["N", 0.6667, 0.1667, 0.2349], ["N", 0.8333, 0.5, 0.2349], ["N", 0.0, 0.8333, 0.2349], ["N", 1.0, 0.3333, 0.2349], ["H", 0.3333, 1.0, 0.2566], ["H", 0.1667, 0.1667, 0.2566], ["H", 0.3333, 0.5, 0.2566], ["H", 0.5, 0.8333, 0.2566], ["H", 0.6667, 0.6667, 0.2566], ["H", 0.6667, 0.1667, 0.2566], ["H", 0.8333, 0.5, 0.2566], ["H", 0.0, 0.8333, 0.2566], ["H", 1.0, 0.3333, 0.2566], ["O", 0.4425, 0.8502, 0.9164], ["Hf", 0.6597, 0.0082, 0.9405], ["Pr", 0.4804, 0.1172, 0.7788], ["O", 0.2736, 0.4037, 0.7344], ["Hf", 0.5199, 0.4316, 0.8741], ["O", 0.0263, 0.9769, 0.905], ["O", 0.3447, 0.6732, 0.7495], ["O", 0.3173, 0.2921, 0.8595], ["O", 0.8268, 0.6646, 0.6406], ["O", 0.9933, 0.486, 0.6342], ["O", 0.1835, 0.5407, 0.914], ["O", 0.2441, 0.6418, 0.6887], ["O", 0.839, 0.65, 0.9058], ["Hf", 0.9766, 0.7928, 0.8818], ["Hf", 0.3495, 0.675, 0.7982], ["O", 0.1288, 0.9574, 0.8539], ["Hf", 0.85, 0.3396, 0.6569], ["O", 0.2688, 0.6657, 0.8373], ["Hf", 0.7235, 0.3087, 0.8774], ["Pr", 0.0399, 0.0283, 0.8117], ["O", 0.2712, 0.4716, 0.7992], ["Hf", 0.1656, 0.9877, 0.9365], ["O", 0.5699, 0.8326, 0.8553], ["O", 0.2011, 0.8463, 0.9609], ["O", 0.1134, 0.6969, 0.7265], ["O", 0.1662, 0.1767, 0.7742], ["O", 0.6105, 0.3845, 0.9108], ["Hf", 0.247, 0.7388, 0.9301], ["O", 0.7975, 0.9708, 0.811], ["O", 0.3342, 0.0555, 0.8187], ["Hf", 0.8474, 0.3488, 0.7724], ["Hf", 0.7401, 0.5741, 0.77], ["Hf", 0.3478, 0.8446, 0.7258], ["O", 0.2575, 0.7879, 0.7912], ["O", 0.6688, 0.8565, 0.6391], ["O", 0.0377, 0.0013, 0.9622], ["O", 0.4906, 0.9871, 0.6387], ["O", 0.0419, 0.3392, 0.684], ["O", 0.3637, 0.9358, 0.8628], ["Hf", 0.5052, 0.2024, 0.9356], ["Hf", 0.3266, 0.1108, 0.8621], ["Hf", 0.6678, 0.993, 0.6672], ["O", 0.4843, 0.2099, 0.7303], ["O", 0.3961, 0.4821, 0.9008], ["O", 0.3322, 0.1517, 0.9606], ["Hf", 0.0809, 0.7651, 0.7661], ["Pr", 0.2281, 0.45, 0.8652], ["Hf", 0.6848, 0.9518, 0.7711], ["O", 0.9905, 0.1592, 0.8481], ["O", 0.9622, 0.5747, 0.7871], ["O", 0.5525, 0.5127, 0.7572], ["O", 0.5098, 0.95, 0.754], ["O", 0.5054, 0.5932, 0.6929], ["O", 0.7355, 0.984, 0.9034], ["O", 0.8725, 0.0213, 0.7541], ["O", 0.5575, 0.7711, 0.7972], ["Pr", 0.0445, 0.1346, 0.6665], ["Pr", 0.4411, 0.1784, 0.6643], ["O", 0.4786, 0.4915, 0.9621], ["O", 0.6566, 0.8643, 0.9629], ["Hf", 0.3426, 0.507, 0.9402], ["O", 0.044, 0.9692, 0.7041], ["O", 0.9006, 0.7626, 0.7532], ["O", 0.6449, 0.7914, 0.7407], ["O", 0.5207, 0.0487, 0.9615], ["Pr", 0.2987, 0.4715, 0.6646], ["O", 0.8668, 0.3932, 0.9097], ["Hf", 0.6554, 0.582, 0.6682], ["Pr", 0.2473, 0.1478, 0.7287], ["Hf", 0.6789, 0.3118, 0.7156], ["Hf", 0.0707, 0.4976, 0.7101], ["O", 0.7021, 0.1253, 0.86], ["O", 0.0308, 0.4137, 0.7484], ["O", 0.7999, 0.7159, 0.6963], ["O", 0.8472, 0.8592, 0.8608], ["O", 0.3324, 0.1108, 0.9073], ["O", 0.6148, 0.4045, 0.685], ["Hf", 0.8525, 0.5386, 0.8272], ["Pr", 0.0206, 0.7576, 0.6813], ["O", 0.6616, 0.3439, 0.962], ["O", 0.8327, 0.1575, 0.6389], ["O", 0.7064, 0.3933, 0.7945], ["O", 0.8296, 0.6558, 0.9636], ["O", 0.5277, 0.5736, 0.8478], ["O", 0.5005, 0.4945, 0.6377], ["Hf", 0.466, 0.5956, 0.7338], ["O", 0.7264, 0.4902, 0.8603], ["O", 0.7654, 0.6572, 0.8104], ["O", 0.6828, 0.1842, 0.6834], ["O", 0.9, 0.4776, 0.6912], ["O", 0.4943, 0.8763, 0.6912], ["O", 0.6795, 0.3182, 0.6357], ["O", 0.5306, 0.25, 0.8618], ["O", 0.2877, 0.9237, 0.6898], ["Hf", 0.8453, 0.8841, 0.7227], ["O", 0.9826, 0.506, 0.9586], ["O", 0.7391, 0.2123, 0.7432], ["O", 0.1682, 0.8045, 0.6388], ["O", 0.1529, 0.3041, 0.6327], ["O", 0.1375, 0.8127, 0.9086], ["O", 0.2677, 0.1118, 0.6333], ["Hf", 0.8329, 0.1693, 0.8268], ["O", 0.3415, 0.6652, 0.6346], ["Hf", 0.1508, 0.3461, 0.7698], ["Hf", 0.2102, 0.8318, 0.8312], ["Hf", 0.5373, 0.9525, 0.8791], ["O", 0.0702, 0.8485, 0.8026], ["O", 0.2606, 0.947, 0.7494], ["Hf", 0.8036, 0.5155, 0.9366], ["O", 0.7945, 0.4685, 0.7426], ["O", 0.1633, 0.3601, 0.9589], ["O", 0.9718, 0.2858, 0.7955], ["O", 0.8655, 0.3677, 0.8418], ["O", 0.8399, 0.181, 0.9574], ["O", 0.8164, 0.9959, 0.691], ["O", 0.3298, 0.6638, 0.9613], ["Hf", 0.6743, 0.7633, 0.8334], ["Hf", 0.9214, 0.054, 0.886], ["O", 0.6919, 0.1285, 0.7949], ["Hf", 0.9966, 0.3533, 0.9335], ["Hf", 0.334, 0.8101, 0.6591], ["O", 0.2725, 0.2439, 0.6842], ["O", 0.0185, 0.6859, 0.8501], ["O", 0.0283, 0.2524, 0.9016], ["O", 0.6077, 0.1354, 0.909]]}, "definitions": "The barrier for holes is the channel's valence edge less the insulator's, and that for electrons is the insulator's conduction edge less the channel's. By our own rule, the glass's valence edge passes over one filled level for every 20 anions, which in oxides usually puts it 0.2 to 0.7 eV under the highest, and with nitrogen can put it further. Its conduction edge passes over up to as many empty levels that are spread over fewer than ten atoms.", "run_times": ["r²SCAN and HSE06 on the channel's crystal in our DFT code (4 atoms): 11 s on 16 vCPUs (Intel Xeon).", "melt, quench and vibrations of the glass with PET-MAD, 6 runs (87 atoms): 1,270 to 1,957 s each on 4 vCPUs (AMD EPYC).", "r²SCAN relaxation of the glass in our DFT code, 6 runs (87 atoms): 166 to 411 s each on 16 vCPUs (AMD EPYC, Intel Xeon).", "levels of the glass in our DFT code, once with HSE06 and twice with dielectric-dependent PBE0, 6 runs (87 atoms): 377 to 955 s each on 16 vCPUs (AMD EPYC, Intel Xeon).", "melt and quench of the insulator on the channel with PET-MAD, 10 runs (293 atoms): 583 to 1,650 s each on 16 vCPUs (AMD EPYC, Intel Xeon).", "r²SCAN relaxation of the stack in our DFT code, 10 runs (383 atoms): 547 to 2,046 s each on 16 vCPUs (AMD EPYC, Intel Xeon)."]}